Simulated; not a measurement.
{"title": "Selective deposition: a molecule's loss from a full layer of SiMe₂(NMe₂)₂ [bis(dimethylamino)dimethylsilane] on a disordered RuO₂ layer on Ru(0001), with 3.8 OH per nm² (a model of ruthenium's native oxide), by heat", "notation": "A star marks what is bound to the surface. Where an atom or a bond is called the face's, it may be the layer's.", "scope": "Only a few sorts of loss were searched, and “the by-product” is whatever leaves the layer. The molecule's going back as it came isn't among them. No other isomer of what leaves was searched.", "series": [{"series": "Selective deposition: a molecule's loss from a layer of SiMe₂(NMe₂)₂ [bis(dimethylamino)dimethylsilane] on each surface, by heat", "what_changes": "the surface"}, {"series": "Selective deposition: a molecule's loss from a layer of each inhibitor on a disordered RuO₂ layer on Ru(0001), with 3.8 OH per nm² (a model of ruthenium's native oxide), by heat", "what_changes": "the inhibitor"}], "method": {"slab": "The slab has 3 atomic layers of the metal, of which the lowest is held at the bulk's places, under 16 formula units of RuO₂ that a learned potential cooled from 1400 K. r²SCAN+rVV10 chose the places of three split water molecules, and then relaxed shaken forms and the potential's annealed ones, until 60 further shakes gained under 0.02 eV. It carries a layer of SiC₄H₁₂N from SiMe₂(NMe₂)₂, held by Si–O bonds, in place of some of the face's H (SiMe₂(NMe₂)₂ + H* → SiC₄H₁₂N* + C₂H₇N), with 3 in the cell, or 1.9 per nm². Learned potentials proposed that packing, and it's full by our own criterion. For each sort of loss up to three molecules were tried, from the half that the potential finds better held (or the nearest pairs, for a disulfide), and the easiest is given. A weaker one may go sooner, and the last ones later. For this record DFT relaxed all but the 25 held atoms of the slab's 183 (Ru₉₁Si₃C₁₂H₃₉N₃O₃₅), in a periodic cell of 13.49 by 13.49 Å at 120° (1.57 nm²) that is 27.5 Å high.", "dft": "Plane-wave PAW DFT, with a cutoff of 540 eV (around which the plane waves fade out), the single k-point (0.25, 0.25), Gaussian smearing of 0.2 eV and a dipole correction. Each gas is one molecule in a box, at the same cutoff. Structures were converged on r²SCAN+rVV10's own forces, to 0.03 eV/Å unless a doubt says otherwise, by our optimiser, in which a learned potential only chooses the next point. Each energy is then a single point with a search for lower electronic states, magnetic ones included.", "search_for_reactions": "The sorts of reaction were chosen by rule, from the molecule's groups and the face's sites. Each was searched with the potential PET-MAD (PET-MAD-S 1.6, learned from r²SCAN without spin), with D3(BJ) added, from many conformers at a few sites of each kind, by climbing from half-made bonds and by driving them. DFT followed the likeliest paths of the likeliest sorts, going by their tops and by how firmly their products are held. A product is its own path's, and a lower one may lie at another site. A saddle has a negative curvature in DFT, and was followed down on both sides. No barrier was searched for between the layer and a path's own start. A lower path, or another reaction altogether, may exist.", "warnings": "The optimiser's points go through the program's interface for dynamics, which can warn of a trajectory's energy whenever the search jumps to an unrelated structure. A real change of electronic state at a given structure shows against its single point, and is then listed as a doubt.", "states": "All of these are r²SCAN+rVV10's, unless a key names another method. An atom's number is its place in the cell, and a bonded neighbour is any atom within about 1.3 times the sum of the covalent radii, which at a saddle can be a mere contact. Energies count from the surface before the step, with any arriving gas far away. An imaginary wavenumber is from DFT's curvature along a direction that the optimiser's model gave, so its size is a lower limit. Atoms' moments are Hirshfeld's. Where a molecule has no bound empty level, its LUMO is a state of its box. The dipole is the whole cell's, and is positive where its positive end is on top. Lists of vibrations hold the other atoms still, and so can give a smaller imaginary one. Positions are those of the molecule and the atoms that hold it, with the vacuum along +z."}, "known_errors": ["This method's transition states missed our check against measurements: r²SCAN+rVV10 put 18 of 19, mostly of small molecules on silicon and metals, lower against the gas than experiments do, and was off by 0.38 eV on average (76% of their mean size, or 3.7 decades in a rate at 250 °C), and rev-vdW-DF2 by 0.30 eV (59%). A second check judged r²SCAN+rVV10's mean errors by pass marks that we fixed beforehand. Its measurements are mostly of small molecules, and its desorptions mostly of weakly bound ones, near 200 K. The 55 free-energy barriers to desorption from metals were 22% off, mostly too high, which passes, but is no better than guessing one value for all (rev-vdW-DF2 was 30% off, mostly too low, and misses). Without Au and Ag r²SCAN+rVV10's error is 32%, which would miss. The 31 on bare oxides and graphite were 18% off, which passes (rev-vdW-DF2 was 29% off, and misses). The 20 prefactors of desorption were 1.5 decades off, mostly too high, which only just passes, but is no better than guessing one value for all. The 16 free-energy barriers to a first reaction on metals were 26% off, mostly too low, which misses (rev-vdW-DF2 was 26% off, mostly too low, and misses). The 14 free-energy barriers to a layer's decomposition on metals were 51% off, mostly too high, which misses, and is no better than guessing one value for all (rev-vdW-DF2 was 50% off, and misses). The worst was four times too high, in a perfect layer that left its fragments no free site, and 3 more layers gave no value. The 10 chances that a precursor reacts at a collision were 4.2 decades off, too high in 8, which misses, and is no better than guessing one value for all (rev-vdW-DF2 was 4.0 decades off, too high in 8, and misses). About half of those references are our estimates from the dose that saturates a face, whereas the calculation is for its best site. The 12 chances that H₂ or CH₄ reacts at a collision with a metal were 1.6 decades off, too high in 12, which passes (rev-vdW-DF2 was 1.0 decades off, too high in 10, and passes). The 43 full layers' densities were 27% off, which misses. On metals the outcome was right for 42 of 43 molecules that react on heating, and 18 of 27 that leave whole, which misses. Another 5 of its slowest cases hadn't ended. No rate was checked for a precursor of Mo, Ru or Hf, on a native oxide, or for any precursor on a layer.", "Outside the rates, energies are electronic ones, extrapolated to no smearing, with no zero-point, thermal or entropy terms and no spin–orbit coupling. They hold for this slab and coverage, and the slab's size wasn't varied for this case.", "The layer is one small, perfect patch, and its neighbours' rearranging adds noise to every energy. A molecule beside a gap, a step or an earlier loss may go much sooner. One that has made further bonds to the face or to its neighbours, which this layer leaves out, may go much later.", "These are calculated steps on ideal slabs, and no forecast of whether or where a film grows, even where the methods agree. A rule that we built on such steps called 22 of 50 published cases of selective deposition rightly (44%), where always saying “no selectivity” gets 25."], "doubts": ["Some of these results are doubtful; see the notes after them."], "reactions": [{"sort": "leaving with a proton of the face's", "equation": "C₄H₁₂NOSi* + H* → C₄H₁₃NOSi", "reacting_bonds": {"where_the_path's_search_began": "with the proton of an OH bonded to two Ru, for the first molecule that was tried", "bonds_to_form": ["H127–O126"], "bonds_to_break": ["O81–H127"], "bonds_free_to_break_or_stay": ["O126–Ru82", "O126–Ru88"]}, "outcome": "One saddle was found on the path.", "values": [{"quantity": "energy of the highest saddle, from the surface before it", "eV": {"r²SCAN+rVV10": 0.35, "optB88-vdW": 0.46, "rev-vdW-DF2": 0.41, "RPBE": 0.95}}, {"quantity": "reaction energy with all the products on the surface, from the surface before it", "eV": {"r²SCAN+rVV10": 0.22, "optB88-vdW": 0.34, "rev-vdW-DF2": 0.31, "RPBE": 0.81}}, {"quantity": "reaction energy with the by-product in the gas, from the surface before it", "eV": {"r²SCAN+rVV10": 2.23, "optB88-vdW": 2.11, "rev-vdW-DF2": 1.77, "RPBE": -0.41}}, {"quantity": "desorption energy of the by-product, which includes the surface's relaxation afterwards, with no barrier searched for", "eV": {"r²SCAN+rVV10": 2.02, "optB88-vdW": 1.77, "rev-vdW-DF2": 1.46, "RPBE": -1.22}}], "notes": ["In optB88-vdW the atoms' moments differ much from r²SCAN+rVV10's in the surface before the step, the saddle, the path's end and the surface after the step.", "In rev-vdW-DF2 the atoms' moments differ much from r²SCAN+rVV10's in the surface before the step, the saddle, the path's end and the surface after the step.", "In RPBE the atoms' moments differ much from r²SCAN+rVV10's in the surface before the step, the saddle, the path's end and the surface after the step."], "states": [{"state": "the path's start", "is": "a minimum", "energy_eV": 0.03, "lengths_Å": {"H127–O126": 2.33, "O81–H127": 0.98, "O126–Ru82": 1.96, "O126–Ru88": 3.37}, "other_bonds_since_the_reactants": "Ru88–N158 formed, and Ru55–O92 parted"}, {"state": "the saddle", "is": "a saddle", "energy_eV": 0.35, "lengths_Å": {"H127–O126": 1.23, "O81–H127": 1.2, "O126–Ru82": 2.08, "O126–Ru88": 3.65}, "angles_deg": {"O81–H127–O126": 167, "Ru82–O126–H127": 102, "Ru88–O126–H127": 133}, "imaginary_wavenumber_per_cm": 980, "bonded_neighbours_Å": {"O81": "H127 1.20, Ru91 1.96, Ru121 1.96", "Ru82": "O122 1.88, O93 2.02, O92 2.06, O126 2.08, O99 2.13, Ru60 2.77", "Ru88": "O120 1.92, O98 1.99, O119 2.02, O92 2.04, N158 2.39, Ru55 2.67, Ru51 2.71, Ru56 2.73", "O126": "H127 1.23, Si148 1.63, Ru82 2.08", "H127": "O81 1.20, O126 1.23"}, "bader_charges_e": {"O81": -0.97, "Ru82": 1.38, "Ru88": 1.25, "O126": -1.41, "H127": 0.66}, "moments_muB": {"cell": -1.47, "O81": -0.09, "Ru82": -0.44, "Ru88": -0.48, "O126": 0.0, "H127": 0.0}, "work_function_eV": 4.3, "dipole_e_Å": 0.84, "other_bonds_since_the_reactants": "Ru88–N158 formed, and Ru55–O92 parted"}, {"state": "the path's end", "is": "a minimum", "energy_eV": 0.22, "lengths_Å": {"H127–O126": 1.0, "O81–H127": 1.62, "O126–Ru82": 2.14, "O126–Ru88": 3.6}, "bonded_neighbours_Å": {"O81": "Ru91 1.89, Ru121 1.93", "Ru82": "O122 1.88, O93 2.03, O92 2.05, O99 2.11, O126 2.14, Ru60 2.74", "Ru88": "O120 1.93, O98 1.99, O119 2.01, O92 2.05, N158 2.44, Ru55 2.66, Ru51 2.69, Ru56 2.73", "O126": "H127 1.00, Si148 1.65, Ru82 2.14", "H127": "O126 1.00"}, "bader_charges_e": {"O81": -0.85, "Ru82": 1.34, "Ru88": 1.23, "O126": -1.43, "H127": 0.67}, "moments_muB": {"cell": -1.31, "O81": -0.16, "Ru82": -0.41, "Ru88": -0.45, "O126": 0.0, "H127": 0.0}, "work_function_eV": 4.21, "dipole_e_Å": 0.92, "other_bonds_since_the_reactants": "Ru88–N158 formed, and Ru55–O92 parted"}, {"state": "the surface after the step", "is": "a minimum", "bonded_neighbours_Å": {"O81": "Ru91 1.84, Ru121 1.91", "Ru82": "O122 1.86, O93 2.01, O92 2.02, O99 2.06, Ru60 2.76", "Ru88": "O120 1.91, O98 1.97, O119 1.98, O92 2.02, Ru55 2.59, Ru51 2.69, Ru56 2.69"}, "bader_charges_e": {"O81": -0.72, "Ru82": 1.21, "Ru88": 1.19}, "moments_muB": {"cell": -1.95, "O81": -0.2, "Ru82": -0.64, "Ru88": -0.98}, "work_function_eV": 4.6, "cell's_moment_by_method_muB": {"r²SCAN+rVV10": 2.0, "rev-vdW-DF2": 0.4, "optB88-vdW": 0.6, "RPBE": 1.0}, "dipole_e_Å": 0.59, "other_bonds_since_the_reactants": "Ru55–O92 parted"}, {"state": "the leaving gas", "is": "a molecule of SiC₄H₁₃NO", "lengths_Å": {"H127–O126": 0.96}, "bonded_neighbours_Å": {"O126": "H127 0.96, Si148 1.65", "H127": "O126 0.96"}, "bader_charges_e": {"O126": -1.43, "H127": 0.58}, "homo_lumo_gap_eV": {"r²SCAN+rVV10": 4.88}}], "vibrations_at_its_top": {"method": "r²SCAN+rVV10, harmonic, with imaginary wavenumbers written as negative", "moving_atoms": "C4H14NO5Si", "zero_point_energy_less_the_reactants_eV": -0.08, "wavenumbers_per_cm": [3689, 3155, 3127, 3123, 3109, 3100, 3097, 3090, 3067, 3021, 3014, 2998, 2965, 1518, 1506, 1493, 1477, 1457, 1449, 1446, 1435, 1429, 1415, 1326, 1281, 1273, 1258, 1238, 1184, 1126, 1107, 1025, 954, 910, 876, 842, 812, 801, 742, 717, 715, 693, 676, 638, 604, 603, 516, 503, 486, 469, 455, 431, 395, 384, 373, 365, 354, 349, 330, 312, 300, 296, 275, 261, 241, 217, 213, 200, 196, 173, 126, 116, 99, 50, -986]}, "positions_Å": {"the saddle": "Ru60 5.39 -1.58 10.26; O81 7.48 2.01 14.14; Ru82 6.35 -1.04 12.80; Ru88 2.83 -0.18 12.36; Ru91 9.12 2.96 13.60; O92 4.45 -1.39 12.10; O93 6.80 0.76 12.01; O99 5.58 -2.87 13.56; Ru121 6.79 2.74 12.46; O122 7.95 -1.13 13.78; O126 5.86 0.25 14.35; H127 6.77 1.07 14.32; Si148 4.68 0.24 15.48; C149 5.21 -0.88 16.87; H150 6.04 -0.39 17.38; H151 4.43 -1.06 17.62; H152 5.56 -1.85 16.51; C153 4.39 1.94 16.17; H154 3.81 2.61 15.53; H155 5.36 2.41 16.31; H156 3.90 1.87 17.14; C157 3.03 -1.86 15.08; N158 3.16 -0.43 14.71; C159 1.99 0.26 15.29; H160 2.23 -2.33 14.50; H161 3.97 -2.39 14.93; H162 2.77 -1.97 16.13; H163 1.95 1.30 14.95; H164 2.03 0.23 16.38; H165 1.08 -0.24 14.97", "the surface after the step": "Ru51 1.32 0.81 10.22; Ru55 2.68 -1.55 10.03; Ru56 4.04 0.86 10.12; Ru60 5.38 -1.56 10.18; O81 7.71 1.89 13.93; Ru82 6.23 -1.18 12.77; Ru88 2.77 -0.21 12.25; Ru91 9.17 2.94 13.54; O92 4.34 -1.47 12.12; O93 6.58 0.66 12.06; O98 1.27 1.07 12.24; O99 5.48 -2.92 13.60; O119 1.33 -1.38 12.92; O120 4.01 1.24 12.06; Ru121 6.74 2.64 12.47; O122 7.76 -1.15 13.83"}}], "rates": {"about": "Rates are by transition-state theory, from each named method's energies on r²SCAN+rVV10's structures, with a value for each temperature. The spread is the range of the methods' logarithms. rev-vdW-DF2 and optB88-vdW are close kin, so their agreement shows little. Gases are ideal, with their translation, rigid rotation, symmetry number and spin. Calculated vibrations are r²SCAN+rVV10's harmonic ones, of the whole molecule and of the surface's light atoms that it engages. A small imaginary one counts as real, and any under 50 cm⁻¹ is raised to that. Every site is taken to cover 0.2 nm², to match the calculated one, to ignore its neighbours and to trap each molecule that strikes it while it's empty. Desorption follows from that by detailed balance. “At once” marks a constant over kT/h, about 10¹³ s⁻¹, where this theory fails and no spread is given. A reaction's rate is how fast an unreacted site is converted for good, if that were its only reaction. A layer's group that leaves as a molecule counts as lost only once it's in the gas. Tunnelling, other conformers and a weakly bound molecule's free gliding are left out, so the spread isn't the whole error. These are single steps on an ideal face, and not rates of growth.", "celsius": [150, 250, 350, 450], "reactions": [{"equation": "C₄H₁₂NOSi* + H* → C₄H₁₃NOSi", "vibrations": "calculated", "over_its_transition_state": {"log10_prefactor_per_second_at_250_C": 11.5, "arrhenius_activation_energy_eV_at_250_C": {"r²SCAN+rVV10": 0.26, "rev-vdW-DF2": 0.31, "optB88-vdW": 0.36}, "log10_rate_constant_per_second": {"r²SCAN+rVV10": [8.4, 9.0, 9.4, 9.7], "rev-vdW-DF2": [7.8, 8.5, 9.0, 9.3], "optB88-vdW": [7.2, 8.0, 8.6, 9.0], "spread": [1.2, 1.0, 0.8, 0.7]}}, "log10_reverse_rate_constant_per_second": {"r²SCAN+rVV10": [12.6, 12.6, 12.7, 12.7], "rev-vdW-DF2": [12.9, 12.9, 13.0, 13.0], "optB88-vdW": [12.8, 12.8, 12.8, 12.9], "spread": [0.3, 0.3, 0.3, 0.3]}, "desorption_of_its_by_product": {"log10_prefactor_per_second_at_250_C": 21.4, "arrhenius_activation_energy_eV_at_250_C": {"r²SCAN+rVV10": 1.9, "rev-vdW-DF2": 1.35, "optB88-vdW": 1.66}, "log10_rate_constant_per_second": {"r²SCAN+rVV10": [-1.3, 3.0, 6.0, 8.1], "rev-vdW-DF2": [5.3, 8.4, 10.5, 11.9], "optB88-vdW": [1.6, 5.4, 8.0, 9.8], "spread": [6.6, 5.4, 4.5, 3.8]}}, "log10_rate_per_site_per_second": {"r²SCAN+rVV10": [-5.4, -0.6, 2.7, 5.0], "rev-vdW-DF2": [0.1, 3.9, 6.5, 8.2], "optB88-vdW": [-4.0, 0.6, 3.7, 5.9], "spread": [5.5, 4.5, 3.8, 3.2]}}]}, "notes_on_the_results": {"doubts": ["This is one patch of 1.6 nm², whose sites differ from each other and from other patches', and it has many forms of much the same energy. Its thickness and oxygen content were set, and not calculated. In r²SCAN+rVV10 some of its Ru have weak moments, which weren't checked against a measurement.", "The layer is crowded, in that its weakest molecule gains 0.4 eV less than a lone one in r²SCAN+rVV10. Any one molecule's loss can relieve that, so a fast loss may only thin the layer."]}, "run_times": ["a run of the DFT code that needed more memory, 12 runs (163 to 183 atoms): 984 to 4,934 s each on 16 vCPUs (AMD EPYC, Intel Xeon).", "r²SCAN+rVV10 relaxation, with the learned potential PET-MAD choosing the steps, 2 runs (163 to 183 atoms): 1,386 to 1,482 s each on 32 vCPUs (Intel Xeon).", "r²SCAN+rVV10 single point, with a search for lower electronic states, 5 runs (163 to 183 atoms): 669 to 1,374 s each on 16 vCPUs (AMD EPYC, Intel Xeon).", "search for the step's paths with the learned potential PET-MAD and D3(BJ) (183 atoms): 2,101 s on 32 vCPUs (AMD EPYC).", "r²SCAN+rVV10 search for saddles and their ends in the DFT code, with the learned potential PET-MAD choosing the steps (183 atoms): 9,933 s on 32 vCPUs (Intel Xeon).", "r²SCAN+rVV10 relaxation of a molecule in the DFT code, with the learned potential PET-MAD choosing the steps (20 atoms): 51 s on 8 vCPUs (AMD EPYC).", "r²SCAN+rVV10 single point of a molecule in the DFT code, with a search for lower electronic states (20 atoms): 50 s on 8 vCPUs (AMD EPYC).", "rev-vdW-DF2 single point of a molecule in the DFT code, with a search for lower electronic states (20 atoms): 46 s on 8 vCPUs (AMD EPYC).", "optB88-vdW single point of a molecule in the DFT code, with a search for lower electronic states (20 atoms): 45 s on 8 vCPUs (AMD EPYC).", "RPBE single point of a molecule in the DFT code, with a search for lower electronic states (20 atoms): 32 s on 8 vCPUs (AMD EPYC).", "rev-vdW-DF2 single point, with a search for lower electronic states (183 atoms): 937 s on 16 vCPUs (AMD EPYC).", "optB88-vdW single point, with a search for lower electronic states (183 atoms): 1,299 s on 16 vCPUs (AMD EPYC).", "RPBE single point, with a search for lower electronic states (183 atoms): 774 s on 16 vCPUs (Intel Xeon).", "rev-vdW-DF2 single points on 3 structures in the DFT code, with a search for lower electronic states (183 atoms): 2,558 s on 16 vCPUs (AMD EPYC).", "optB88-vdW single points on 3 structures in the DFT code, with a search for lower electronic states (183 atoms): 10,809 s on 16 vCPUs (Intel Xeon).", "RPBE single points on 3 structures in the DFT code, with a search for lower electronic states (183 atoms): 3,892 s on 16 vCPUs (AMD EPYC).", "r²SCAN+rVV10 force constants by finite differences in the DFT code, 9 runs (163 to 183 atoms): 1,156 to 11,805 s each on 32 vCPUs (AMD EPYC, Intel Xeon).", "r²SCAN+rVV10 force constants by finite differences in the DFT code (20 atoms): 696 s on 8 vCPUs (AMD EPYC)."]}